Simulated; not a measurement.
{"subject": "A step of wet etching: the Si–H bond of Si(SiH₃)₂(OH)–H, attacked in water by H₂O₂ with HCl, as an oxidant, with 3 further water molecules", "context": "The cluster is a free molecule that stands for one site of silicon, with no lattice to hold it. The etchant is met in the SC-2 clean. Clusters and etchants are crossed systematically, so this needn't be a workable etch, and one step's rate isn't a film's etch rate.", "cluster_smiles": "O[Si:1]([SiH3])([SiH3])[H:2]", "etchant_smiles": "[OH:3][OH:4].Cl", "numbered_atoms": "1 is the centre, 2 leaves it, and 3 or an atom like it attacks, and parts from 4. Protons on N, O, S and halogens are free to move, so the names are of the starting forms.", "total_charge": 0, "method": {"search": "A learned potential (OrbMol-v2), with a correction for the solvent that we fitted to DFT, searched at random for the complexes, intermediates and saddles, with protons passing directly or by way of the other molecules. It kept only paths on which the named etchant breaks the named bond, though a water may bind the centre too, and which leave the cluster's other bonds whole. So an attack by another of the molecules, on another bond or on a capping group may be faster. Most of that search ran on a quicker network that we taught to copy the potential, which then refined the lowest. All structures are closed shells, so no path by way of radicals, or of the solid's own electrons and holes, was searched.", "structures_and_vibrations": "B3LYP-D4 in PySCF, in a C-PCM continuum of water with SMD's radii (but at least 2 Å for metals), then converged the lowest candidates, followed each saddle downhill to both its ends by relaxations in short steps, and gave the vibrations, by differences of its forces. Its basis is def2-SVP on H to F, and def2-TZVP on heavier atoms without the main groups' f functions, with diffuse functions on N, chalcogens and halogens. Every structure, vibration and energy here is from DFT or beyond. ", "energies": "Final energies are single points by PySCF, in the def2-TZVPD basis with density fitting, in SMD's continuum of water at 25 °C, with SMD18's radii for Br and I and at least 2 Å for each metal. Elements past Kr have def2's scalar-relativistic core potentials, and there is no other relativity, no spin–orbit coupling and no counterpoise correction. The second continuum is C-PCM, with 1.2 times the van der Waals radii (1.32 Å for H, and at least 2.4 Å for metals) and no surface tensions. The values in a vacuum are on the same structures. There most ions with two or more negative charges don't bind their last electrons, which only the basis holds in. CCSD(T) is a composite estimate of its basis limit in a vacuum, with ωB97M-V's solvation energy added: Hartree–Fock in quadruple zeta, MP2's correlation extrapolated from triple and quadruple zeta (both by PySCF), and Psi4's DLPNO-CCSD(T) less its local MP2 in triple zeta, with its normal cut-offs, but for a tight one on pairs and looser ones on triples. The bases are jun-cc-pV(n+d)Z for H, B to F and Al to Cl, cc-pwCVnZ for the d block, and aug-cc-pwCVnZ less its highest diffuse shell for the heavier p block, with core potentials from Cu on. The d block's outer cores and the heavier p block's d shells are correlated, and other cores are frozen. On 14 small reactions of ours, the local approximation was 0.014 eV (0.6% of their mean size) from canonical CCSD(T) on average, and at most 0.04 eV (3%), and bound every complex a little too weakly.", "charges_and_bond_orders": "Charges, Wiberg's bond orders (both in intrinsic atomic orbitals) and frontier levels are ωB97M-V's in SMD. Atoms are numbered by their lines in that point's own structure, and angles are in degrees.", "free_energies": "A free energy adds to each method's energy the zero-point and thermal terms of a rigid rotor and harmonic oscillator, with Grimme's free-rotor entropy for soft modes, at 1 mol/L. Each state is the lowest arrangement that was found for it, with no symmetry number or entropy of conformers, so values are for one bond. Changes of conformer and of hydrogen bonds, the moves of protons away from an intermediate's centre or within the reactants' and products' complexes, and a metal's uptake of water are all taken to be fast.", "barriers_and_rates": "The barrier is the largest rise in free energy along the path, from the separate reactants, their complex, or any intermediate that is reached before that rise's top. B3LYP-D4, with estimated thermal terms, judges which minima off the path are so reached. But where such a minimum seemed deep enough to raise the barrier, and its way in lay within about 30 kJ/mol of that top, ωB97M-V at 25 °C settles it for all methods. Every method's barrier is along the path that is lowest by ωB97M-V, which needn't be its own lowest. Rates are Eyring's, with no tunnelling or recrossing. The continuum is that of pure water at 25 °C at every temperature, which is a rough stand-in for a hot or concentrated bath, and its own entropy is counted in the energy. Bringing molecules together costs a gas's entropy here, so a barrier from the separate reactants probably grows too fast with temperature, by roughly 15 kJ/mol in 100 K, and these rates give no reliable activation energy."}, "known_errors": "These calculations missed their check against measurements, in every method. On 31 measured rates of molecules in water, ωB97M-V's barriers are 13 kJ/mol (17%) off on average, which is over a hundredfold in rate. It orders 49 of 53 clearly different pairs of molecules' rates rightly, but its differences are about as far off as the measured ones are large. Against 19 etch rates of Si, Ge and their compounds, each taken as one site's barrier, it's 27 kJ/mol (30%) off, and orders only 16 of 21 clear pairs rightly, so it doesn't predict selectivities. Its 22 activation energies are 30 kJ/mol (51%) too low on average. No molecule tested an oxidation, fluoride's attack on Si, or any bond of Si or Ge but Si–O, and nothing tested HfO₂, ZrO₂, a low-k film or any III–V compound but AlN. For Si–Si and Si–H bonds, ωB97M-V's barriers are 4 kJ/mol (5%) off on average against five etch rates of silicon, in baths with no oxidant. In our oxidations by peroxides, ωB97M-V is on average 14 kJ/mol (about 12% of the barrier) above CCSD(T) at 100 highest saddles whose O–O is over 1.7 Å, by up to 49, but on average level with it at 292 shorter ones. So a barrier with a long O–O is probably too high, and its choice between two mechanisms with unlike O–O lengths is unreliable. The products' complex is the lowest oxidised form that was found, which may lie further steps beyond the last saddle. In our own tests, three new searches in place of the one, with an earlier and less thorough way of following them up, moved 102 barriers by 4 kJ/mol (6%) on average, 13 of them by over 10, and by at most 26. Converging and vibrating the structures again in a triple-zeta basis on every atom moved 21 smaller cases' barriers by 1.2 kJ/mol (1.4%) on average, and by at most 4. The forces leave out the grid's response. Adding it, on a finer grid, moved 34 structures' free energies by 0.3 kJ/mol on average (0.4% of a typical barrier), and by at most 3.", "separate_reactants": {"about": "The zero of every level is the cluster alone at 1 mol/L, and the etchant together with its waters at 1 mol/L, each in the continuum. That leaves out the coming together of Cl⁻, H₃O⁺ and H₂O₂ from a dilute bath, whose free energy is +42 kJ/mol by ωB97M-V at 1 mol/L, from three waters round each.", "cluster": {"centre": "Si2", "centre's_charge": 0.7, "centre's_neighbours": [{"atoms": "Si2–H6", "group": "H, which leaves", "length_ang": 1.486, "bond_order": 0.93, "charge": -0.14}, {"atoms": "Si2–O1", "group": "OH", "length_ang": 1.676, "bond_order": 0.74, "charge": -0.91, "hydrogen_bonds_accepted": 0, "angle_from_the_leaving_atom": 104}, {"atoms": "Si2–Si3", "group": "SiH₃", "length_ang": 2.355, "bond_order": 0.96, "charge": 0.35, "angle_from_the_leaving_atom": 110}, {"atoms": "Si2–Si4", "group": "SiH₃", "length_ang": 2.355, "bond_order": 0.96, "charge": 0.35, "angle_from_the_leaving_atom": 109}], "highest_filled_eV": -9.28, "lowest_empty_eV": 0.769}, "etchant_with_its_waters": {"molecules": "H₂O₂ + Cl⁻ + H₃O⁺ + 2 H₂O", "highest_filled_eV": -9.955}}, "mechanism": "oxidation in several steps", "lowest_path_found": [{"point": "the reactants' complex", "molecules": "Si₃H₈O + H₂O₂ + Cl⁻ + H₃O⁺ + 2 H₂O", "free_energy_at_25_C_kJ_per_mol": {"ωB97M-V": 20.4, "PBE0-D3(BJ)": 15.7, "r²SCAN-D4": 16.5, "LC-ωPBE-D3(BJ)": 19.5}, "energy_without_thermal_terms_by_ωB97M-V_kJ_per_mol": -41.6, "centre": "Si2", "centre's_charge": 0.67, "centre's_neighbours": [{"atoms": "Si2–H5", "group": "H, which leaves", "length_ang": 1.49, "bond_order": 0.91, "charge": -0.15}, {"atoms": "Si2–O1", "group": "OH", "length_ang": 1.683, "bond_order": 0.72, "charge": -0.86, "hydrogen_bonds_accepted": 1, "angle_from_the_leaving_atom": 109}, {"atoms": "Si2–Si3", "group": "SiH₃", "length_ang": 2.349, "bond_order": 0.98, "charge": 0.38, "angle_from_the_leaving_atom": 110}, {"atoms": "Si2–Si4", "group": "SiH₃", "length_ang": 2.354, "bond_order": 0.97, "charge": 0.35, "angle_from_the_leaving_atom": 109}]}, {"point": "saddle 1", "what": "Between the two ends of its descents, Si2–O6 forms and H21 moves from O11 to O1.", "unstable_mode_per_cm": "524i", "that_mode_mostly_changes": ["O11–H21", "O1–H21"], "free_energy_at_25_C_kJ_per_mol": {"ωB97M-V": 40.3, "PBE0-D3(BJ)": 45.0, "r²SCAN-D4": 42.2, "LC-ωPBE-D3(BJ)": 40.5}, "energy_without_thermal_terms_by_ωB97M-V_kJ_per_mol": -7.2, "centre": "Si2", "centre's_charge": 0.61, "centre's_neighbours": [{"atoms": "Si2–H5", "group": "H, which leaves", "length_ang": 1.466, "bond_order": 0.94, "charge": -0.12}, {"atoms": "Si2–O1", "group": "OH₂", "length_ang": 1.793, "bond_order": 0.54, "charge": -0.76, "hydrogen_bonds_accepted": 0, "angle_from_the_leaving_atom": 93}, {"atoms": "Si2–Si3", "group": "SiH₃", "length_ang": 2.35, "bond_order": 0.97, "charge": 0.37, "angle_from_the_leaving_atom": 120}, {"atoms": "Si2–Si4", "group": "SiH₃", "length_ang": 2.345, "bond_order": 0.98, "charge": 0.4, "angle_from_the_leaving_atom": 117}, {"atoms": "Si2–O6", "group": "OH(O)", "length_ang": 2.437, "bond_order": 0.16, "charge": -0.4, "hydrogen_bonds_accepted": 0, "angle_from_the_leaving_atom": 76}], "other_changing_bonds": [{"atoms": "O1–H21", "length_ang": 1.194, "bond_order": 0.43}, {"atoms": "O11–H21", "length_ang": 1.225, "bond_order": 0.4}]}, {"point": "intermediate 1", "what": "an adduct", "molecules": "Si₃H₁₁O₃⁺ + Cl⁻ + 3 H₂O", "free_energy_at_25_C_kJ_per_mol": {"ωB97M-V": 40.3, "PBE0-D3(BJ)": 47.2, "r²SCAN-D4": 45.3, "LC-ωPBE-D3(BJ)": 41.4}, "energy_without_thermal_terms_by_ωB97M-V_kJ_per_mol": -15.9, "centre": "Si2", "centre's_charge": 0.58, "centre's_neighbours": [{"atoms": "Si2–H5", "group": "H, which leaves", "length_ang": 1.468, "bond_order": 0.93, "charge": -0.12}, {"atoms": "Si2–O1", "group": "OH₂", "length_ang": 1.964, "bond_order": 0.38, "charge": -0.7, "hydrogen_bonds_accepted": 0, "angle_from_the_leaving_atom": 85}, {"atoms": "Si2–Si3", "group": "SiH₃", "length_ang": 2.355, "bond_order": 0.96, "charge": 0.37, "angle_from_the_leaving_atom": 123}, {"atoms": "Si2–Si4", "group": "SiH₃", "length_ang": 2.343, "bond_order": 0.98, "charge": 0.41, "angle_from_the_leaving_atom": 119}, {"atoms": "Si2–O6", "group": "OH(O)", "length_ang": 2.027, "bond_order": 0.34, "charge": -0.38, "hydrogen_bonds_accepted": 0, "angle_from_the_leaving_atom": 87}]}, {"point": "saddle 2", "what": "Between the two ends of its descents, H19 moves from O6 to O9.", "unstable_mode_per_cm": "272i", "that_mode_mostly_changes": ["O9–H19", "O6–H19"], "free_energy_at_25_C_kJ_per_mol": {"ωB97M-V": 47.5, "PBE0-D3(BJ)": 50.8, "r²SCAN-D4": 48.1, "LC-ωPBE-D3(BJ)": 46.1}, "energy_without_thermal_terms_by_ωB97M-V_kJ_per_mol": -0.8, "centre": "Si2", "centre's_charge": 0.59, "centre's_neighbours": [{"atoms": "Si2–H5", "group": "H, which leaves", "length_ang": 1.475, "bond_order": 0.93, "charge": -0.13}, {"atoms": "Si2–O1", "group": "OH₂", "length_ang": 1.994, "bond_order": 0.36, "charge": -0.71, "hydrogen_bonds_accepted": 0, "angle_from_the_leaving_atom": 85}, {"atoms": "Si2–Si3", "group": "SiH₃", "length_ang": 2.358, "bond_order": 0.96, "charge": 0.38, "angle_from_the_leaving_atom": 122}, {"atoms": "Si2–Si4", "group": "SiH₃", "length_ang": 2.347, "bond_order": 0.97, "charge": 0.4, "angle_from_the_leaving_atom": 120}, {"atoms": "Si2–O6", "group": "OH(O)", "length_ang": 1.958, "bond_order": 0.38, "charge": -0.41, "hydrogen_bonds_accepted": 0, "angle_from_the_leaving_atom": 91}], "other_changing_bonds": [{"atoms": "O6–H19", "length_ang": 1.151, "bond_order": 0.47}, {"atoms": "O9–H19", "length_ang": 1.272, "bond_order": 0.36}]}, {"point": "intermediate 2", "what": "an adduct", "molecules": "Si₃H₁₀O₃ + Cl⁻ + H₃O⁺ + 2 H₂O", "free_energy_at_25_C_kJ_per_mol": {"ωB97M-V": 37.1, "PBE0-D3(BJ)": 46.0, "r²SCAN-D4": 42.3, "LC-ωPBE-D3(BJ)": 40.7}, "energy_without_thermal_terms_by_ωB97M-V_kJ_per_mol": -12.5, "centre": "Si2", "centre's_charge": 0.61, "centre's_neighbours": [{"atoms": "Si2–H5", "group": "H, which leaves", "length_ang": 1.477, "bond_order": 0.93, "charge": -0.14}, {"atoms": "Si2–O1", "group": "OH₂", "length_ang": 2.441, "bond_order": 0.16, "charge": -0.76, "hydrogen_bonds_accepted": 0, "angle_from_the_leaving_atom": 75}, {"atoms": "Si2–Si3", "group": "SiH₃", "length_ang": 2.353, "bond_order": 0.97, "charge": 0.39, "angle_from_the_leaving_atom": 119}, {"atoms": "Si2–Si4", "group": "SiH₃", "length_ang": 2.343, "bond_order": 0.97, "charge": 0.39, "angle_from_the_leaving_atom": 115}, {"atoms": "Si2–O6", "group": "O(O)", "length_ang": 1.773, "bond_order": 0.57, "charge": -0.51, "hydrogen_bonds_accepted": 1, "angle_from_the_leaving_atom": 100}], "imaginary_modes_counted_as_real_per_cm": ["99i"]}, {"point": "saddle 3", "what": "Between the two ends of its descents, H5–O6 forms, Si2–H5 breaks, O6–O7 breaks, H20 moves from O10 to O7, H21 moves from O1 to O9 and H23 moves from O9 to O7.", "unstable_mode_per_cm": "532i", "that_mode_mostly_changes": ["H5–O6", "O6–O7"], "free_energy_at_25_C_kJ_per_mol": {"ωB97M-V": 104.8, "PBE0-D3(BJ)": 96.0, "r²SCAN-D4": 69.8, "LC-ωPBE-D3(BJ)": 118.7}, "energy_without_thermal_terms_by_ωB97M-V_kJ_per_mol": 63.5, "centre": "Si2", "centre's_charge": 0.76, "centre's_neighbours": [{"atoms": "Si2–H5", "group": "H, which leaves", "length_ang": 1.576, "bond_order": 0.63, "charge": -0.18}, {"atoms": "Si2–O1", "group": "OH₂", "length_ang": 1.866, "bond_order": 0.43, "charge": -0.72, "hydrogen_bonds_accepted": 0, "angle_from_the_leaving_atom": 162}, {"atoms": "Si2–Si3", "group": "SiH₃", "length_ang": 2.35, "bond_order": 0.94, "charge": 0.35, "angle_from_the_leaving_atom": 95}, {"atoms": "Si2–Si4", "group": "SiH₃", "length_ang": 2.352, "bond_order": 0.94, "charge": 0.34, "angle_from_the_leaving_atom": 93}, {"atoms": "Si2–O6", "group": "O(O)", "length_ang": 1.735, "bond_order": 0.62, "charge": -0.52, "hydrogen_bonds_accepted": 0, "angle_from_the_leaving_atom": 67}], "other_changing_bonds": [{"atoms": "H5–O6", "length_ang": 1.839, "bond_order": 0.14}, {"atoms": "O6–O7", "length_ang": 1.611, "bond_order": 0.78}, {"atoms": "O7–H20", "length_ang": 1.05, "bond_order": 0.61}, {"atoms": "O10–H20", "length_ang": 1.468, "bond_order": 0.23}]}, {"point": "the products' complex", "molecules": "Si₃H₈O₂ + Cl⁻ + H₃O⁺ + 3 H₂O", "free_energy_at_25_C_kJ_per_mol": {"ωB97M-V": -428.6, "PBE0-D3(BJ)": -427.0, "r²SCAN-D4": -428.5, "LC-ωPBE-D3(BJ)": -430.6}, "energy_without_thermal_terms_by_ωB97M-V_kJ_per_mol": -491.6, "centre": "Si2", "centre's_charge": 1.02, "centre's_neighbours": [{"atoms": "Si2–H5", "group": "H(O), which leaves", "length_ang": 5.781, "bond_order": 0, "charge": 0.42}, {"atoms": "Si2–O1", "group": "OH", "length_ang": 1.665, "bond_order": 0.76, "charge": -0.89, "hydrogen_bonds_accepted": 1}, {"atoms": "Si2–Si3", "group": "SiH₃", "length_ang": 2.347, "bond_order": 0.96, "charge": 0.37}, {"atoms": "Si2–Si4", "group": "SiH₃", "length_ang": 2.359, "bond_order": 0.93, "charge": 0.34}, {"atoms": "Si2–O7", "group": "OH", "length_ang": 1.679, "bond_order": 0.72, "charge": -0.87, "hydrogen_bonds_accepted": 1}]}], "barrier": {"at_25_C_kJ_per_mol": {"ωB97M-V": 104.8, "PBE0-D3(BJ)": 96.0, "r²SCAN-D4": 69.8, "LC-ωPBE-D3(BJ)": 118.7, "ωB97M-V in C-PCM": 98.0}, "range_over_the_methods_kJ_per_mol": 48.9, "that_range_as_percent_of_ωB97M-V's_barrier": 47, "by_ωB97M-V_it_runs": "from the separate reactants to saddle 3", "its_parts_by_ωB97M-V_kJ_per_mol": {"energy_in_a_vacuum": 74.1, "the_continuum": -10.6, "zero_point_energy": -6.6, "thermal_enthalpy": 4.0, "minus_T_times_entropy": 43.9}, "the_same_rise_by_the_structures'_B3LYP-D4_kJ_per_mol": 94.0}, "rates": [{"celsius": 25, "barrier_by_ωB97M-V_kJ_per_mol": 104.8, "log10_of_the_rate_per_second_with_1_mol_per_L_of_etchant_with_its_parts_together": {"ωB97M-V": -5.6, "PBE0-D3(BJ)": -4.0, "r²SCAN-D4": 0.6, "LC-ωPBE-D3(BJ)": -8.0, "ωB97M-V in C-PCM": -4.4}}, {"celsius": 80, "barrier_by_ωB97M-V_kJ_per_mol": 114.0, "log10_of_the_rate_per_second_with_1_mol_per_L_of_etchant_with_its_parts_together": {"ωB97M-V": -4.0, "PBE0-D3(BJ)": -2.7, "r²SCAN-D4": 1.2, "LC-ωPBE-D3(BJ)": -6.1, "ωB97M-V in C-PCM": -3.0}}], "net_reaction": {"about": "That bond's reaction with the neutral reagent, between separate molecules in the continuum with no explicit water, each at 1 mol/L but for water, which is pure. The path's own products may differ from these, as by taking up water. Against eight measured equilibria, ωB97M-V's net reactions are 28 kJ/mol (109%) too favourable for the four in which HF replaces a borate's OH, and 6 (47%) off on average for the rest.", "smiles": "OO + O[SiH]([SiH3])[SiH3] >> O + O[Si](O)([SiH3])[SiH3]", "free_energy_at_25_C_kJ_per_mol": {"ωB97M-V": -431.0, "PBE0-D3(BJ)": -423.0, "r²SCAN-D4": -425.9, "LC-ωPBE-D3(BJ)": -431.2, "CCSD(T)": -441.7}, "energy_without_thermal_terms_by_ωB97M-V_kJ_per_mol": -449.5}, "other_saddles_or_held_points": {"about": "These are the structures' own B3LYP-D4 energies, with no thermal terms, above the reactants' complex. None is on the paths above.", "list": [{"between": ["intermediate 1", "a side reaction's product"], "is_a_saddle": true, "energy_kJ_per_mol": 42.5, "changing_bonds_ang": ["O–Si 2.14", "Si–O 1.87", "O–H 1.20", "O–H 1.22"]}, {"between": ["the reactants' complex", "an adduct"], "is_a_saddle": false, "energy_kJ_per_mol": 53.4, "changing_bonds_ang": ["Si–O 3.37"]}, {"between": ["the reactants' complex", "the products' complex"], "is_a_saddle": true, "energy_kJ_per_mol": 98.7, "changing_bonds_ang": ["Si–H 1.60", "Si–O 2.79", "H–O 1.40", "O–O 1.77", "O–H 1.38", "O–H 1.09"]}]}, "starts_in_the_search": 8875, "series": ["Si–H, with OH or SiH₃ on the centre, in which what changes is the number of SiH₃ groups on the centre", "M(OH)–H with two M′H₃ groups, in which what changes is the elements M and M′", "Si(SiH₃)(OH)R–H, in which what changes is the group R on the centre", "Si(SiH₃)₂(OH)–H with each etchant"], "structures_ang": {"the separate cluster": ["O -0.884 -1.201 -1.616", "Si -0.354 0.138 -0.758", "Si -1.498 0.364 1.288", "Si 1.972 0.069 -0.392", "H -0.777 -2.074 -1.207", "H -0.682 1.289 -1.640", "H -1.045 1.600 1.982", "H -2.969 0.446 1.080", "H -1.213 -0.800 2.169", "H 2.719 -0.046 -1.674", "H 2.406 1.311 0.303", "H 2.326 -1.096 0.463"], "the reactants' complex": ["O 1.284 1.121 -0.375", "Si 2.188 0.299 0.782", "Si 3.117 -1.563 -0.309", "Si 0.882 -0.398 2.612", "H 3.270 1.194 1.278", "O -3.349 1.224 -1.767", "O -2.072 1.790 -2.114", "Cl -0.938 2.987 0.520", "O -0.185 -0.027 -2.166", "O -2.437 0.180 0.599", "O -1.154 -1.835 -0.690", "H 0.625 1.800 -0.057", "H 4.010 -2.287 0.634", "H 2.032 -2.484 -0.741", "H 3.903 -1.157 -1.504", "H 0.144 0.730 3.236", "H -0.095 -1.437 2.193", "H 1.791 -0.993 3.629", "H -3.146 0.696 -0.949", "H -1.801 2.325 -1.314", "H -0.453 -2.254 -0.166", "H -0.947 0.639 -2.235", "H -0.561 -0.833 -1.620", "H -3.045 0.083 1.349", "H -1.922 1.001 0.777", "H -1.615 -1.214 -0.073", "H 0.473 0.416 -1.528"], "saddle 1": ["O -0.783 1.484 1.744", "Si 0.457 0.626 0.774", "Si 0.531 -1.422 1.925", "Si 2.355 1.992 0.952", "H -0.317 0.736 -0.466", "O 1.771 -0.605 -0.868", "O 1.902 0.111 -2.110", "Cl -2.721 -1.066 -1.224", "O 0.085 -2.537 -1.473", "O -0.605 0.458 -3.063", "O -3.031 0.859 1.115", "H -0.672 1.598 2.704", "H -0.769 -2.132 1.807", "H 0.761 -1.109 3.362", "H 1.620 -2.313 1.454", "H 2.300 2.732 2.241", "H 3.592 1.171 0.925", "H 2.403 2.980 -0.156", "H 1.215 -1.411 -1.110", "H 0.958 0.261 -2.411", "H -1.911 1.209 1.469", "H 0.105 -3.356 -0.954", "H -0.814 -2.158 -1.332", "H -1.285 0.011 -2.507", "H -0.667 0.021 -3.927", "H -3.527 1.632 0.794", "H -2.955 0.227 0.336"], "intermediate 1": ["O -1.044 1.294 1.819", "Si 0.372 0.686 0.602", "Si 0.746 -1.276 1.851", "Si 1.739 2.548 0.991", "H -0.655 0.772 -0.444", "O 1.618 -0.026 -0.830", "O 1.671 0.823 -1.991", "Cl -2.247 -1.734 -1.457", "O 0.814 -2.266 -1.682", "O -0.687 0.442 -3.149", "O -3.097 -0.091 1.109", "H -0.909 1.347 2.781", "H -0.449 -2.156 1.794", "H 0.964 -0.866 3.264", "H 1.933 -2.032 1.381", "H 1.678 2.896 2.435", "H 3.146 2.256 0.623", "H 1.262 3.718 0.209", "H 1.357 -0.974 -1.184", "H 0.767 0.690 -2.426", "H -1.908 0.775 1.636", "H 1.101 -3.049 -1.185", "H -0.172 -2.226 -1.586", "H -1.213 -0.215 -2.632", "H -0.570 0.034 -4.021", "H -3.382 -0.740 1.771", "H -2.835 -0.627 0.319"], "saddle 2": ["O -0.170 1.024 2.116", "Si 0.320 -0.378 0.785", "Si 1.877 0.975 -0.356", "Si 1.104 -1.739 2.528", "H -1.113 -0.379 0.434", "O 0.670 -1.764 -0.554", "O 0.007 -2.994 -0.192", "Cl -1.227 2.829 -1.796", "O -0.132 -1.420 -2.813", "O -1.834 2.748 1.202", "O -2.282 0.043 -2.550", "H -0.817 1.748 1.781", "H 1.745 2.398 0.039", "H 3.237 0.511 0.038", "H 1.767 0.843 -1.830", "H -0.016 -2.442 3.209", "H 1.785 -0.883 3.536", "H 2.077 -2.748 2.037", "H 0.311 -1.581 -1.632", "H 0.737 -3.638 -0.250", "H -1.653 2.822 0.225", "H -0.966 -0.849 -2.741", "H 0.512 -0.899 -3.322", "H 0.529 1.473 2.622", "H -1.697 3.640 1.557", "H -2.793 -0.289 -1.795", "H -1.978 0.949 -2.276"], "intermediate 2": ["O -0.356 1.271 2.604", "Si 0.109 -0.406 0.893", "Si -2.234 -0.542 0.737", "Si 1.093 -1.466 2.736", "H 0.799 0.811 0.422", "O 0.429 -1.502 -0.463", "O 1.866 -1.684 -0.608", "Cl -1.431 2.054 -1.992", "O -0.227 -0.524 -2.782", "O -1.141 3.259 0.930", "O 1.918 -0.115 -4.111", "H -1.034 1.126 3.282", "H -2.893 0.774 0.901", "H -2.660 -1.152 -0.550", "H -2.699 -1.432 1.837", "H 0.141 -1.484 3.878", "H 2.326 -0.757 3.168", "H 1.452 -2.874 2.413", "H -0.638 0.385 -2.545", "H 1.953 -2.649 -0.502", "H -1.195 2.874 0.023", "H 0.643 -0.359 -3.308", "H 0.020 -0.965 -1.899", "H -0.665 2.050 2.071", "H -0.488 3.972 0.857", "H 2.610 0.282 -3.556", "H 2.302 -0.948 -4.432"], "saddle 3": ["O 1.005 -0.621 0.696", "Si -0.140 0.811 1.042", "Si -1.110 -0.154 2.953", "Si 1.579 2.362 1.453", "H -1.237 1.931 0.872", "O -0.976 0.707 -0.475", "O -0.600 -0.482 -1.496", "Cl 3.437 -0.115 -0.919", "O -0.028 -2.973 0.400", "O 1.199 0.580 -2.896", "O -2.804 -0.693 -2.799", "H 1.833 -0.489 0.125", "H -2.364 -0.871 2.591", "H -0.226 -1.117 3.665", "H -1.474 0.933 3.904", "H 2.826 1.793 2.031", "H 1.933 3.105 0.213", "H 1.036 3.355 2.423", "H 0.452 -3.663 0.886", "H 0.112 -0.023 -2.116", "H 0.633 -1.554 0.536", "H 2.003 0.433 -2.329", "H -0.031 -3.272 -0.524", "H -1.481 -0.550 -2.017", "H 1.094 1.544 -2.948", "H -3.193 0.174 -3.002", "H -3.478 -1.151 -2.269"], "the products' complex": ["O -0.761 0.412 1.267", "Si -0.666 1.189 -0.202", "Si 0.272 3.297 0.231", "Si -2.785 1.201 -1.240", "H 2.650 -3.444 -1.183", "O 2.030 -3.037 -0.557", "O 0.438 0.396 -1.187", "Cl -0.675 -2.337 -1.968", "O -1.767 -2.051 0.982", "O 2.567 -0.610 0.011", "O 1.700 -0.189 2.377", "H -1.499 -2.244 0.053", "H 1.624 3.138 0.831", "H 0.394 4.074 -1.030", "H -0.587 4.055 1.178", "H -3.620 2.277 -0.640", "H -2.652 1.468 -2.697", "H -3.484 -0.096 -1.048", "H 1.182 -2.931 -1.056", "H 0.111 -0.465 -1.568", "H -1.188 -0.492 1.251", "H 0.784 0.080 2.122", "H -2.737 -2.071 0.970", "H 2.423 -1.614 -0.199", "H 1.839 -0.139 -0.507", "H 2.090 0.589 2.807", "H 2.316 -0.459 1.002"]}, "run_times": ["search by a learned potential (OrbMol-v2) plus a model of solvation (27 atoms): 589 s on 32 vCPUs (AMD EPYC).", "convergence of saddles, with the descents to their ends, by B3LYP-D4 in C-PCM water, in PySCF, 10 runs (27 atoms): 71 to 1,415 s each on 8 vCPUs (AMD EPYC, Intel Xeon).", "relaxation of the lowest candidates by B3LYP-D4 in C-PCM water, in PySCF, 6 runs (27 atoms): 245 to 620 s each on 8 vCPUs (AMD EPYC, Intel Xeon).", "vibrations by B3LYP-D4 in C-PCM water, in PySCF, 7 runs (27 atoms): 875 to 1,386 s each on 16 vCPUs (AMD EPYC).", "def2-TZVPD single points in PySCF, in four functionals in SMD water, and in ωB97M-V also in C-PCM and a vacuum, 14 runs (3 to 27 atoms): 18 to 1,085 s each on 4 vCPUs (AMD EPYC).", "search by a learned potential (OrbMol-v2) plus a model of solvation, 3 runs (12 to 15 atoms): 17 to 351 s each on 16 vCPUs (AMD EPYC).", "relaxation of the lowest candidates by B3LYP-D4 in C-PCM water, in PySCF, 5 runs (3 to 15 atoms): 17 to 183 s each on 4 vCPUs (AMD EPYC).", "vibrations by B3LYP-D4 in C-PCM water, in PySCF, 5 runs (3 to 15 atoms): 7 to 368 s each on 4 vCPUs (AMD EPYC).", "search by a learned potential (OrbMol-v2) plus a model of solvation, 2 runs (3 to 4 atoms): 10 to 60 s each on 4 vCPUs (AMD EPYC)."]}